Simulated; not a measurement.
{"formula": "KHf2(PO4)3", "space_group": "R-3c", "property": "spin–orbit splittings at the band edges", "method": {"name": "r²SCAN with spin–orbit coupling", "program": "dft", "known_error": "In our tests on 11 semiconductors with no atom heavier than tellurium, r²SCAN's split-off energies were typically 5% under the measured ones (in Carrier and Wei, arXiv:cond-mat/0403409), while its gaps are usually too narrow, and its spin splittings have had only one test against measurement (Sakano et al., arXiv:1205.3005)."}, "notes": ["The bands, and so the gap, were made self-consistent with spin–orbit coupling, with no atom moved.", "The crystal has an inversion, which with time reversal keeps every level twofold, so no band's spins are split.", "Coordinates of k are in the reciprocal axes of the conventional cell.", "The remaining notes are on the crystal's structure and ground state.", "The gap in r²SCAN is typically 20 to 30% too narrow, by our tests."], "values": {"r²SCAN_gap_without_the_coupling_eV": 5.8, "r²SCAN_gap_with_the_coupling_eV": 5.76, "valence_top_at": "Γ", "conduction_bottom_at": "near k = (0.02, 0, 0.77)", "valence_spin_splitting_meV": 0, "valence_spin_splitting_coefficient_α_eV_Å": 0, "conduction_spin_splitting_meV": 0, "conduction_spin_splitting_coefficient_α_eV_Å": 0}, "structure": {"cell": {"a": 8.73, "c": 23.877}, "sites": [["K", "6b", 0, 0, 0], ["Hf", "12c", 0, 0, 0.1494], ["P", "18e", 0.287, 0, 0.25], ["O", "36f", 0.0258, 0.1982, 0.9041], ["O", "36f", 0.0431, 0.2103, 0.1987]], "relaxed_in": "r²SCAN", "starting_structure": "a calculated one from the Materials Cloud three-dimensional crystals database, as copied in the data set Massive Atomic Diversity"}, "ground_state": {"method": "r²SCAN", "program": "dft", "energy_above_hull_meV_per_atom": 0, "magnetic_order": "none"}, "notes_on_the_results": {"notes": ["Without the coupling, neither edge is a threefold level that lies clear of the other bands, so no split-off energy is given."]}, "run_times": {"this_property": ["r²SCAN+SOC single point with band energies (36 atoms, 25 k-points, with a search for the band edges over many further k-points): 38 s on 16 vCPUs (AMD EPYC)."]}}